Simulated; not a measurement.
{"formula": "Mg5RhIn2", "space_group": "I4/mmm", "property": "Bader charges", "method": {"name": "r²SCAN, with Bader's analysis of the density", "program": "our DFT code", "known_error": "In our tests on over 100 crystals, our DFT code's and VASP's mean charges of an element differed by 0.01 e in the median, and by about 0.3 e at most, in perchlorates, where our DFT code's match a calculation with all the electrons."}, "notes": ["Sites are numbered by element in the order of the structure's list, and are given only where an element's atoms differ by 0.05 e or more.", "A Bader charge is not an oxidation state: in a salt it's usually smaller, and in an alloy it also counts how the atoms share the space.", "Our own script averages the atoms' charges, and gives any maximum of the density on a bond between two like atoms of a non-metal or metalloid to those atoms.", "Electrons between the atoms, as in an electride, count as an atom's unless the density has a maximum there."], "structure": {"cell": {"a": 4.404, "c": 16.411}, "sites": [["Mg", "2a", 0, 0, 0], ["Mg", "8g", 0, 0.5, 0.1113], ["Rh", "2b", 0, 0, 0.5], ["In", "4e", 0, 0, 0.2471]], "relaxed_in": "r²SCAN", "starting_structure": "a calculated one from the Alexandria database"}, "values": {"mean_charges_e": {"Mg": 1.42, "Rh": -4.79, "In": -1.16}, "charges_of_unlike_sites_e": {"Mg1": 1.35, "Mg2": 1.44}, "mean_basin_volumes_Å3": {"Mg": 7.4, "Rh": 54.5, "In": 33.7}}, "ground_state": {"method": "r²SCAN", "program": "our DFT code", "energy_above_hull_meV_per_atom": 90, "magnetic_order": "none"}, "run_times": {"this_property": ["Our DFT code, r²SCAN single point with Bader charges (8 atoms, 512 k-points): 22 s on 4 vCPUs (AMD EPYC)."]}}